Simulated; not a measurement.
{"formula": "Eu5Ru2O12", "space_group": "C2/m", "property": "band gap", "method": {"name": "HSE06, without phonons or spin–orbit coupling", "program": "dft", "known_error": "In our one test on a magnet of a 4d or 5d metal HSE06's gap was about 2 eV wider than the measured one, and in 44 magnetic insulators of 3d metals it missed by 0.7 eV on average."}, "notes": ["Whether the gap is direct is judged in the zone of the magnetic cell, which is twice as large as the crystal's primitive cell and folds its bands.", "HSE06 with spin–orbit coupling isn't set up here for magnets.", "Spin–orbit coupling, which is left out, splits a partly filled f shell, and may change this gap markedly.", "The remaining notes are on the crystal's structure and ground state.", "r²SCAN puts Eu's filled 4f levels too high, which narrows the gap of a compound of divalent Eu or closes it, and its volume can be 5% too small. It also binds trivalent Eu too weakly, by about 0.6 eV for each Eu atom beyond its usual error, in our test against measurement.", "r²SCAN can choose the wrong magnetic order, or give one to a crystal that really has none."], "caution": "Some of these results are doubtful; see the notes after them.", "values": {"band_gap_eV": 2.1, "gap_type": "direct", "least_direct_gap_eV": 2.1, "band_gap_with_spin_orbit_eV": null}, "structure": {"cell": {"a": 12.561, "b": 5.849, "c": 7.495, "beta": 107.53}, "sites": [["Eu", "2a", 0, 0, 0], ["Eu", "4i", 0.3061, 0, 0.1427], ["Eu", "4i", 0.3112, 0, 0.6693], ["Ru", "4h", 0, 0.2357, 0.5], ["O", "4i", 0.0006, 0, 0.6878], ["O", "4i", 0.4993, 0, 0.3248], ["O", "8j", 0.1542, 0.2503, 0.0761], ["O", "8j", 0.1605, 0.2573, 0.5797]], "relaxed_in": "r²SCAN", "starting_structure": "a calculated one from the Open Quantum Materials Database"}, "ground_state": {"method": "r²SCAN", "program": "dft", "energy_above_hull_meV_per_atom": 0, "band_gap_eV": 0.27, "magnetic_order": "antiferromagnetic"}, "notes_on_the_results": {"notes": ["HSE06 can hold up moments and open a false gap in a compound of a 4d or 5d metal that is really a metal, as many ruthenates and molybdates are.", "The remaining notes are on the crystal's structure and ground state.", "Its Eu has a moment of about 6 μB, which marks it as trivalent, or nearly so. The real trivalent ion has no moment in its ground state, since its orbital moment, which is left out here, cancels its spin. r²SCAN also puts its one empty majority-spin 4f level at or just above the Fermi level, which closes any real gap or makes it far too narrow.", "In its magnetic order, a distortion strains the crystal by up to 0.7% and shifts atoms by up to 0.03 Å, which is averaged out in the structure that is given.", "The ground state leaves out spin–orbit coupling, which is strong on Ru, and can change or remove the moments, and with them the order and any gap."]}, "run_times": {"this_property": ["HSE06 single point with band energies (38 atoms, 18 k-points, bands at 8 k-points, spin-polarised): 2.4 min on 32 vCPUs (AMD EPYC)."]}}